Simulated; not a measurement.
{"fragment": "Ni(iPr-amd)", "formula": "NiC8H17N2", "abbreviations": {"iPr-amd": "N,N'-diisopropylacetamidinate, C8H17N2"}, "face": "NiSi₂(111)", "about": "Part of a network of reactions for the thermal atomic layer deposition of NiSi2 on itself. The slab was cut from the crystal at rev-vdW-DF2's lattice (a = 5.437 Å), and is 10.9 Å thick, with its lowest 50% of atoms held and Si outermost. In rev-vdW-DF2 it had the lowest surface energy of 18 endings of 9 low-index faces that aren't polar, each in its smallest cell, at chemical potentials midway between those of the film's equilibria with its two neighbouring solids. In rev-vdW-DF2's tests of this slab with Cl, CO and an adatom, a finer k-mesh than the energies' moved an energy of adsorption by up to 0.02 eV (2.5%), a wider cell (where the site was the same) by 0.009 eV (1.1%), and more held layers by 0.01 eV (1.2%), where the percentages are of those energies' mean size.", "method": "Plane-wave PAW DFT. rev-vdW-DF2 made the structures and vibrations, from starts that learned potentials proposed, and r²SCAN+rVV10, optB88-vdW and RPBE are single points on those structures. optB88-vdW is close kin to rev-vdW-DF2, so their agreement shows little, and RPBE has no dispersion, so it binds large fragments too weakly. A star marks what is adsorbed. Each fragment is alone in its cell on a clean face, where a film that grows is crowded and rough. Energies are electronic, with no zero-point energy unless they say so. The slab is Ni48Si96, with its lowest 72 atoms held, in a cell of 1.54 nm² by 30 Å, with a dipole correction. Its k-mesh is 2×2 shifted for structures and 2×2 shifted for energies, which are extrapolated from a Gaussian smearing of 0.2 eV. Each energy had a search for lower electronic states. rev-vdW-DF2's also tested for a magnet, and the other methods have spin only where it found one. Free molecules and solids were relaxed in rev-vdW-DF2 too, in cells and meshes of their own, and each method has one cutoff for them and the slab. Atoms count as bonded within 1.22 times the sum of their covalent radii plus 0.1 Å, and hollows of different stacking aren't told apart. Wavenumbers are with the slab held still, so by the reduced mass the stretch of a bond to one of its atoms is too low, by up to about half where that atom is much the lighter.", "search": "The learned potential PET-MAD relaxed 112 starts, which were made by docking it at random sites. It then tried 96 changes to the lowest. Another learned potential relaxed 144 more starts. DFT relaxed 4 of the proposed structures.", "known_errors": ["Against 9 binding energies of H, O and small molecules on Ru, Rh and Ir, derived from measurements, the mean absolute error was 0.33 eV (29% of the mean size) in rev-vdW-DF2, 0.49 (43%) in r²SCAN+rVV10, 0.33 (29%) in optB88-vdW and 0.29 (25%) in RPBE. In rev-vdW-DF2, all of them were too strong. RPBE's error is mostly that of NH₃ and two alkanes, which it binds too weakly or not at all. In rev-vdW-DF2, 7 differences between them of over 0.2 eV (0.61 on average) were 25% off, and 100% had the right sign. So rev-vdW-DF2 missed our pass mark (0.2 eV and 25%, with differences under 50% off and 85% right in sign). Trends between faces are barely tested. No measured case had a halogen, a precursor or a large ligand, or was on Mo or a compound.", "In all 26 whole reactions that were checked against tabulated enthalpies (of metal halides, carbonyls and RuO₄), all four methods put the way from the gaseous precursor to the film too far uphill, by a mean 1.6 to 1.9 eV a molecule (47% to 57% of the mean size). Their spread doesn't show this error, and how it's shared among the steps is unknown.", "A random 75 early fragments were searched again, about three times as hard and from another seed. In rev-vdW-DF2 that found a state over 0.1 eV lower (3% of a mean formation energy) in 6 of them, by at most 0.8 eV. The larger ones among them had had about 50 to 65 starts on PET-MAD, where later ones have 112."], "formation_energy_eV": {"reaction": "Ni(solid) + 8 CH4(g) + 2 NH3(g) → Ni(iPr-amd)* + 10.5 H2(g)", "rev-vdW-DF2": 4.59, "r²SCAN+rVV10": 5.32, "optB88-vdW": 4.43, "RPBE": 7.55, "range": "3.12 eV, 57% of their mean size (0.89 eV without RPBE)", "signs": "agree"}, "in_rev-vdW-DF2": {"bonded": "Ni to 3 Ni and 4 Si; N to 1 Si", "bonds_to_the_slab_Å": {"Ni1–Si(s)": [2.25, 2.3, 2.3, 2.31], "Ni1–Ni(s)": [2.59, 2.62, 2.62], "N18–Si(s)": [1.84]}, "own_bonds_Å": {"C2–C6": 1.51, "Ni1–N7": 1.94, "C6–N7": 1.32, "N7–C8": 1.48, "C8–C10": 1.53, "C8–C14": 1.53, "C6–N18": 1.37, "N18–C19": 1.49, "C19–C21": 1.53, "C19–C25": 1.53}, "bader_charge_e": -0.77, "bader_charges_e": {"Ni1": -0.09, "C2": 0.02, "C6": 1.0, "N7": -1.09, "C8": 0.35, "C10": 0.02, "C14": 0.02, "N18": -1.38, "C19": 0.31, "C21": 0.01, "C25": 0.02}, "work_function_eV": {"clean": 4.74, "with_it": 3.77}, "d_band_centre_of_the_bonded_atoms_when_clean_eV": -2.66, "largest_move_of_a_slab_atom_Å": 0.38, "poses_and_their_eV_above_it_on_the_structures_mesh": [["Ni to 3 Ni and 4 Si; N to 1 Si", 0.0], ["Ni to 3 Ni and 4 Si; N to 1 Si", 0.02], ["Ni to 3 Ni and 4 Si; N to 1 Si", 0.06]], "structure_Å": "Ni1 0.00 0.00 0.64; C2 -1.74 -0.20 4.53; H3 -1.38 0.70 5.05; H4 -1.20 -1.06 4.94; H5 -2.79 -0.32 4.78; C6 -1.51 -0.08 3.04; N7 -0.29 -0.03 2.56; C8 0.85 -0.12 3.50; H9 0.49 0.13 4.51; C10 1.95 0.89 3.19; H11 1.54 1.91 3.10; H12 2.47 0.65 2.25; H13 2.69 0.89 4.00; C14 1.41 -1.55 3.55; H15 2.17 -1.63 4.35; H16 1.89 -1.81 2.60; H17 0.62 -2.29 3.75; N18 -2.59 -0.04 2.19; C19 -3.99 0.04 2.68; H20 -4.56 0.13 1.74; C21 -4.54 -1.24 3.32; H22 -4.20 -2.12 2.75; H23 -4.26 -1.39 4.37; H24 -5.64 -1.22 3.27; C25 -4.31 1.33 3.44; H26 -3.89 1.37 4.46; H27 -3.93 2.20 2.88; H28 -5.40 1.44 3.52; Si(s) -0.07 0.00 -1.61; Ni(s) -1.18 1.91 -0.72; Ni(s) 2.17 0.00 -0.78; Ni(s) -1.17 -1.91 -0.71; Si(s) 1.06 1.94 0.02; Si(s) 1.07 -1.94 0.02; Si(s) -2.30 -0.01 0.38"}, "run_times": ["a search for a fragment's poses with the learned potential PET-MAD (172 atoms): 1,687 s on 16 vCPUs (AMD EPYC).", "relaxations with a learned potential, and not DFT (172 atoms): 46 s on one shared H100.", "rev-vdW-DF2 relaxation of a slab, 5 runs (144 to 172 atoms): 56 to 1,339 s each on 16 vCPUs (AMD EPYC, Intel Xeon).", "rev-vdW-DF2 single point on a slab, with a search for lower electronic states, 3 runs (144 to 172 atoms): 43 to 531 s each on 16 vCPUs (AMD EPYC).", "r²SCAN+rVV10 single point on a slab, with a search for lower electronic states, 2 runs (144 to 172 atoms): 229 to 570 s each on 16 vCPUs (AMD EPYC, Intel Xeon).", "optB88-vdW single point on a slab, with a search for lower electronic states, 2 runs (144 to 172 atoms): 49 to 70 s each on 16 vCPUs (AMD EPYC).", "RPBE single point on a slab, with a search for lower electronic states, 2 runs (144 to 172 atoms): 35 to 266 s each on 16 vCPUs (AMD EPYC, Intel Xeon).", "rev-vdW-DF2 force constants of an adsorbate by finite differences in the DFT code, 5 runs (172 atoms): 1,088 to 2,231 s each on 16 vCPUs (AMD EPYC, Intel Xeon)."]}